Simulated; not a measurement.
{"formula": "LiCuO", "space_group": "I4/mmm", "property": "Bader charges", "method": {"name": "r²SCAN, with Bader's analysis of the density", "program": "our DFT code", "known_error": "In our tests on over 100 crystals, our DFT code's and VASP's mean charges of an element differed by 0.01 e in the median, and by about 0.3 e at most, in perchlorates, where our DFT code's match a calculation with all the electrons."}, "notes": ["A Bader charge is not an oxidation state: in a salt it's usually smaller, and in an alloy it also counts how the atoms share the space.", "Our own script averages the atoms' charges, and gives any maximum of the density on a bond between two like atoms of a non-metal or metalloid to those atoms.", "The remaining notes are on the crystal's structure and ground state.", "r²SCAN puts Cu's and Ag's filled d levels too high, so such a compound's gap is typically 0.8 to 1.5 eV too narrow, and can close."], "structure": {"cell": {"a": 8.394, "c": 3.824}, "sites": [["Li", "8i", 0.3518, 0, 0], ["Cu", "8h", 0.3412, 0.3412, 0], ["O", "8j", 0.1904, 0.5, 0]], "relaxed_in": "r²SCAN", "starting_structure": "a measured one from the Crystallography Open Database"}, "values": {"mean_charges_e": {"Li": 0.89, "Cu": 0.47, "O": -1.36}, "mean_basin_volumes_Å3": {"Li": 3.0, "Cu": 17.3, "O": 13.4}}, "ground_state": {"method": "r²SCAN", "program": "our DFT code", "energy_above_hull_meV_per_atom": 0, "magnetic_order": "none"}, "run_times": {"this_property": ["Our DFT code, r²SCAN single point with Bader charges (12 atoms, 320 k-points): 16 s on 4 vCPUs (AMD EPYC)."]}}